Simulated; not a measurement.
{"formula": "Rh4Zn2AlSn", "space_group": "P4/mmm", "property": "relaxed structure and formation energy", "method": {"name": "r²SCAN", "program": "dft", "known_error": "On alloys and other crystals with few anions or none in our tests, it missed measured formation enthalpies by 0.05 eV per atom and volumes by 1.5% on average. Its competing phases and elements may have used one too. Put on one zero, their energies agreed within 0.13 meV per atom in nine of ten, but about one magnetic run in fifty ended in another state."}, "notes": ["A learned potential took the relaxation's first steps, and DFT finished it. No distortion of lower symmetry was looked for, except any that an order of spins or orbitals brings, so the crystal may be unstable against one.", "The values with spin–orbit coupling rest on a further run, with no atom moved. All the others leave it out.", "The hull is built from a list of measured and predicted phases of these elements, in the same method. Most of those were relaxed by a learned potential and then loosely by DFT, which in a few left the potential's cell as it was.", "In our tests the cohesive energies of 22 transition metals missed by 0.4 eV per atom on average, and a compound carries its elements' errors in proportion.", "The states at the Fermi level are averaged over about 0.1 eV.", "A label such as Zn1 counts that element's sites, in the structure's order.", "The formation energy is relative to fcc Rh, hcp Zn, fcc Al and grey Sn.", "Our list of phases has no other structure of this formula, so none was compared.", "r²SCAN puts grey tin, the reference for Sn, about 0.1 eV per atom too far below white tin, the metal (against the real difference in Mehl et al., arXiv:2010.07168). So a metal's formation energy can be about 0.1 eV too high for each Sn atom, as our fit to measured intermetallics also finds, with a wide scatter. That changes its energy above the hull only where elemental Sn is a competing phase."], "values": {"formation_energy_eV_per_atom": -0.7, "energy_above_hull_meV_per_atom": 6, "cohesive_energy_eV_per_atom": 4.64, "band_gap_eV": 0.0, "states_at_fermi_level_per_eV_per_atom": 0.17, "unenhanced_sommerfeld_coefficient_mJ_per_K2_per_mol_of_atoms": 0.39, "density_g_per_cm3": 10.16, "volume_Å3_per_atom": 14.06, "magnetic_order": "none", "formation_energy_with_spin_orbit_eV_per_atom": -0.696, "band_gap_with_spin_orbit_eV": 0.0, "states_at_fermi_level_with_spin_orbit_per_eV_per_atom": 0.16, "dimensions_of_bonding": 3, "is_polar": false, "nearest_neighbours_Å": {"Rh–Al": 2.6, "Rh–Zn": 2.6, "Rh–Sn": 2.66}, "neighbours": {"Rh": "4 Zn (2 at 2.60 and 2 at 2.66 Å), 2 Al at 2.60 Å, 2 Sn at 2.66 Å and 5 Rh (1 at 2.94 and 4 at 3.04 Å)", "Zn1": "8 Rh at 2.66 Å, 4 Sn at 3.04 Å and 2 Al at 3.05 Å", "Zn2": "8 Rh at 2.60 Å, 4 Al at 3.04 Å and 2 Sn at 3.05 Å", "Al": "8 Rh at 2.60 Å and 6 Zn (4 at 3.04 and 2 at 3.05 Å)", "Sn": "8 Rh at 2.66 Å and 6 Zn (4 at 3.04 and 2 at 3.05 Å)"}, "lowest_mixture_of_other_formulas": [{"formula": "Rh3Zn2Sn", "space_group": "P-3m1", "share_of_atoms": 0.625, "formation_energy_eV_per_atom": -0.543, "structure_is_by_analogy": true}, {"formula": "Rh4ZnAl3", "space_group": "I4/mmm", "share_of_atoms": 0.333, "formation_energy_eV_per_atom": -1.037, "structure_is_by_analogy": true}, {"formula": "RhSn", "space_group": "Pnma", "share_of_atoms": 0.042, "formation_energy_eV_per_atom": -0.488, "structure_is_by_analogy": true}], "energy_above_that_mixture_meV_per_atom": 6}, "structure": {"cell": {"a": 4.298, "c": 6.091}, "sites": [["Rh", "4i", 0, 0.5, 0.2583], ["Zn", "1a", 0, 0, 0], ["Zn", "1d", 0.5, 0.5, 0.5], ["Al", "1b", 0, 0, 0.5], ["Sn", "1c", 0.5, 0.5, 0]], "relaxed_in": "r²SCAN", "before_relaxation": {"source": "a calculated one from the Open Quantum Materials Database", "space_group": "P4/mmm", "cell": {"a": 4.343, "c": 6.149}, "sites": [["Rh", "4i", 0, 0.5, 0.2583], ["Zn", "1a", 0, 0, 0], ["Zn", "1d", 0.5, 0.5, 0.5], ["Al", "1b", 0, 0, 0.5], ["Sn", "1c", 0.5, 0.5, 0]]}}, "notes_on_the_results": {"notes": ["The RhSn in the mixture lies 27 meV per atom below a measured form, which is in space group P2_13 (COD 1538742).", "No lower state came from starting with parallel spins."]}, "run_times": {"relaxation_and_ground_state": ["The learned potential PET-MAD, first guess at the structure, which DFT may not use (8 atoms): 12 s on 4 vCPUs (AMD EPYC).", "r²SCAN single point, 5 runs (8 atoms): from 8 s (96 k-points, spin-polarised) to 14 s (768 k-points) on 4 vCPUs (AMD EPYC), summing to 52 s.", "r²SCAN relaxation (8 atoms, 360 k-points, 4 steps): 14 s on 4 vCPUs (AMD EPYC).", "r²SCAN single point with band energies (8 atoms, 392 k-points, bands at 193 k-points): 19 s on 4 vCPUs (AMD EPYC).", "r²SCAN single point with density of states (8 atoms, 245 k-points, 1,960-point k-mesh for the density of states): 13 s on 4 vCPUs (AMD EPYC).", "r²SCAN+SOC single point with density of states (8 atoms, 245 k-points, 1,960-point k-mesh for the density of states): 20 s on 16 vCPUs (AMD EPYC).", "Together these used 13 vCPU-minutes."]}}